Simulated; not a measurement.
{"formula": "Y6Si2Te3Se", "space_group": "C2/m", "property": "orbital make-up of the electronic states", "method": {"name": "r²SCAN+rVV10, with Löwdin's projections of the states", "program": "our DFT code", "known_error": "In our tests on 61 crystals, our DFT code and VASP agreed within 0.05 eV on a centre and 1 point on a share nine times in ten, but another choice of orbitals often changes a share by 10 to 60% of itself, and typically moves a centre by 0.1 eV, or by 0.3 for an early metal's d and 0.7 for a metal's p."}, "notes": ["Our DFT code projects the states on free atoms' orbitals, made orthogonal by Löwdin's method, and our own script averages over energy, so counts and shares are approximate.", "A shell's centre is the mean energy of the middle 80% of its filled states, over all its element's atoms, and its marks are the means around their 10% and 90% points. Its count includes its share of the bonds, so a formally empty shell has one too.", "Energies are from the Fermi level, and states are counted down to −17 eV. A shell may have gaps between its marks, so its centre is a mean and needn't be a level. Weight in a distant band can pull a mark far out, and the centre too.", "Densities of states are of both spins, and are converged to about 5%, except beside narrow peaks and in dips. Those at the Fermi level are averaged over about 0.1 eV, so beside a steep edge they take in its tail.", "The rest of the states lies in shells that aren't named, such as most elements' outer s, or in no orbital, as between the atoms. Most metals' empty p shells aren't projected on, so their neighbours' counts and shares take in part of that weight.", "The d shell of Y is wide enough to take in part of the neighbours' states, so its weight in the filled states and at the Fermi level can be too high.", "These states are calculated without spin–orbit coupling, which would split Se 4p and Te 5p."], "structure": {"cell": {"a": 18.576, "b": 4.195, "c": 8.553, "beta": 104.64}, "sites": [["Y", "4i", 0.1649, 0, 0.6082], ["Y", "4i", 0.1737, 0, 0.0661], ["Y", "4i", 0.4884, 0, 0.2563], ["Si", "4i", 0.3334, 0, 0.1676], ["Te", "2a", 0, 0, 0], ["Te", "4i", 0.337, 0, 0.6651], ["Se", "2c", 0, 0, 0.5]], "relaxed_in": "r²SCAN+rVV10", "starting_structure": "a calculated one from the Alexandria database"}, "values": {"filled_shells": {"Y 4d": {"electrons_per_atom": 2.1, "centre_eV": -3.08, "lower_mark_eV": null, "upper_mark_eV": -0.6}, "Si 3p": {"electrons_per_atom": 3.3, "centre_eV": -1.91, "lower_mark_eV": -3.3, "upper_mark_eV": -1.3}, "Te 5s": {"electrons_per_atom": 1.6, "centre_eV": -12.35, "lower_mark_eV": -12.7, "upper_mark_eV": -11.8}, "Te 5p": {"electrons_per_atom": 4.6, "centre_eV": -3.98, "lower_mark_eV": -5.2, "upper_mark_eV": -2.6}, "Se 4p": {"electrons_per_atom": 4.6, "centre_eV": -4.88, "lower_mark_eV": -5.7, "upper_mark_eV": -3.7}}, "states_at_the_fermi_level_per_eV_per_atom": 0.35, "mean_states_per_eV_per_atom_in_ranges_from_the_fermi_level": {"−1.5 to 0 eV": 0.26, "−0.3 to 0 eV": 0.29, "0 to 0.3 eV": 0.34, "0 to 1.5 eV": 0.49}, "shares_at_the_fermi_level_percent": {"Y 4d": 83, "Te 5p": 6, "Si 3p": 5, "Se 4p": 1, "the rest": 5}, "states_at_the_fermi_level_per_eV_per_atom_of_its_element": {"Y 4d": 0.57, "Si 3p": 0.095, "Te 5s": 0.003, "Te 5p": 0.077, "Se 4p": 0.051}}, "ground_state": {"method": "r²SCAN+rVV10", "program": "our DFT code", "energy_above_hull_meV_per_atom": 11, "magnetic_order": "none"}, "notes_on_the_results": {"notes": ["Part of Y 4d lies far down, among the s bands, which pull its lower mark down to −8.1 eV, so that isn't given as a value.", "Within 1.5 eV of the Fermi level the density of states, per eV and atom and averaged over about 0.1 eV, is highest (0.92) at the lower end of that range. Within 1.5 eV of the Fermi level it is lowest (0.084) at −0.85 eV."]}, "run_times": {"this_property": ["Our DFT code, r²SCAN+rVV10 single point with density of states (12 atoms, 405 k-points, 2,048-point k-mesh for the density of states): 92 s on 16 vCPUs (AMD EPYC)."]}}